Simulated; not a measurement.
{"formula": "NaNiPaTe3", "space_group": "P2_1/m", "property": "relaxed structure and formation energy", "method": {"name": "r²SCAN+rVV10", "program": "dft", "known_error": "On compounds of Pa to Cm in our tests, with or without rVV10, it missed over 50 measured formation enthalpies by 0.07 to 0.08 eV per atom and 147 volumes by 2.2% on average. Its competing phases and elements may have used any of our builds. Put on one zero, their energies agreed within 0.13 meV per atom in nine of ten, but about one magnetic run in fifty ended in another state."}, "notes": ["A learned potential took the relaxation's first steps, and DFT finished it. No distortion of lower symmetry was looked for, except any that an order of spins or orbitals brings, so the crystal may be unstable against one.", "The values with spin–orbit coupling rest on a further run, with no atom moved and the spins started along c. All the others leave it out. With Pa to Cm we haven't tested the coupling's effect on the formation energy against measurement, and it can differ much between functionals and between programs.", "The hull is built from a list of measured and predicted phases of these elements, in the same method. Most of those were relaxed by a learned potential and then loosely by DFT, which in a few left the potential's cell as it was.", "In our tests the cohesive energies of 22 transition metals missed by 0.4 eV per atom on average, and a compound carries its elements' errors in proportion.", "In our tests the cohesive energies of Th to Cm missed by up to 1 eV per atom.", "The states at the Fermi level are averaged over about 0.1 eV.", "A label such as Te1 counts that element's sites, in the structure's order.", "Our list of phases has no other structure of this formula, so none was compared.", "Few compounds of Pa have been made, so a missing competing phase is likelier than usual.", "A partly filled 5f shell has several states in r²SCAN, and a calculation can end in one that is up to 0.1 eV per atom above the lowest, with another gap and another ranking of the magnetic orders. In our tests, r²SCAN's volumes for metals with moments on uranium, plutonium or americium ran from 6% too small to 15% too large.", "Protactinium has no stable isotope, so this crystal is radioactive.", "DFT can miss strong correlation in the 5f bands of protactinium, so the real states at the Fermi level may be quite different."], "caution": "Some of these results are doubtful; see the notes after them.", "values": {"formation_energy_eV_per_atom": -0.809, "energy_above_hull_meV_per_atom": 69, "cohesive_energy_eV_per_atom": 4.21, "band_gap_eV": 0.0, "states_at_fermi_level_per_eV_per_atom": 0.3, "unenhanced_sommerfeld_coefficient_mJ_per_K2_per_mol_of_atoms": 0.72, "density_g_per_cm3": 6.73, "volume_Å3_per_atom": 28.59, "magnetic_order": "ferrimagnetic", "kind_of_order_is_decided_in_this_method": false, "net_moment_μB_per_formula_unit": 0.09, "formation_energy_with_spin_orbit_eV_per_atom": -0.82, "band_gap_with_spin_orbit_eV": 0.0, "states_at_fermi_level_with_spin_orbit_per_eV_per_atom": 0.5, "dimensions_of_bonding": 3, "is_polar": false, "nearest_neighbours_Å": {"Ni–Te": 2.54, "Pa–Te": 2.92, "Na–Te": 3.22}, "neighbours": {"Na": "6 Te (2 at 3.22, 2 at 3.23 and 2 at 3.25 Å) [distorted NaTe₆ trigonal prism]", "Ni": "4 Te (1 at 2.54, 2 at 2.61 and 1 at 2.68 Å), 2 Pa at 2.97 Å and 2 Ni at 3.31 Å", "Pa": "6 Te at 2.92 to 3.15 Å and 2 Ni at 2.97 Å [PaTe₆ octahedron, angles 83 to 101°]", "Te1": "1 Ni at 2.54 Å, 2 Pa at 3.00 Å and 2 Na at 3.25 Å", "Te2": "3 Pa (2 at 3.10 and 1 at 3.15 Å) and 2 Na at 3.23 Å", "Te3": "3 Ni (2 at 2.61 and 1 at 2.68 Å), 1 Pa at 2.92 Å and 2 Na at 3.22 Å"}, "shortest_distances_of_other_pairs_Å": {"Na–Ni": 3.98}, "lowest_mixture_of_other_formulas": [{"formula": "Na2PaTe3", "space_group": "C2/m", "share_of_atoms": 0.5, "formation_energy_eV_per_atom": -1.164, "structure_is_from": "Alexandria"}, {"formula": "PaTe2", "space_group": "Immm", "share_of_atoms": 0.25, "formation_energy_eV_per_atom": -1.044, "structure_is_by_analogy": true}, {"formula": "Ni3Te2", "space_group": "R32", "share_of_atoms": 0.208, "formation_energy_eV_per_atom": -0.168, "structure_is_by_analogy": true}, {"formula": "Ni", "share_of_atoms": 0.042}], "energy_above_that_mixture_meV_per_atom": 69}, "structure": {"cell": {"a": 8.524, "b": 4.097, "c": 10.412, "beta": 109.34}, "sites": [["Na", "2e", 0.2521, 0.25, 0.2976], ["Ni", "2e", 0.1048, 0.25, 0.6231], ["Pa", "2e", 0.705, 0.25, 0.1794], ["Te", "2e", 0.0508, 0.25, 0.8491], ["Te", "2e", 0.5792, 0.25, 0.8588], ["Te", "2e", 0.7805, 0.25, 0.4741]], "relaxed_in": "r²SCAN+rVV10", "before_relaxation": {"source": "a calculated one from the Alexandria database", "space_group": "P2_1/m", "cell": {"a": 8.684, "b": 4.125, "c": 10.523, "beta": 109.96}, "sites": [["Na", "2e", 0.2444, 0.25, 0.2922], ["Ni", "2e", 0.1061, 0.25, 0.623], ["Pa", "2e", 0.7018, 0.25, 0.179], ["Te", "2e", 0.0578, 0.25, 0.8498], ["Te", "2e", 0.5784, 0.25, 0.8596], ["Te", "2e", 0.7829, 0.25, 0.4736]]}}, "notes_on_the_results": {"notes": ["Another order lies about as low in the rougher runs, and the net moment is small, so the kind of order isn't decided.", "Through its 6 Te, Na shares faces with 2 Na, edges with 3 Ni and 2 Pa, and corners with 2 Ni and 8 Pa. Through its 4 Te, Ni shares edges with 3 Na, 2 Ni and 2 Pa, and corners with 2 Na, 2 Ni (Ni–Te–Ni 103°) and 1 Pa. Through its 6 Te, Pa shares edges with 2 Na, 2 Ni and 4 Pa, and corners with 8 Na and 1 Ni.", "The formation energy is relative to bcc Na, ferromagnetic fcc Ni, tetragonal Pa and trigonal Te.", "The Ni₃Te₂ in the mixture lies 9 meV per atom below a measured form, which is in space group P2_1/m (COD 1533591).", "The moments on protactinium are the spins alone, without the orbital moment, which opposes the spin and is usually as large or larger. The real moments on protactinium, and their order, may be quite different, and in many such metals they vanish.", "DFT often gives a metal weak moments that the real one lacks, so this one's may not be real.", "Spin–orbit coupling's change in the states at the Fermi level is so large that it may come from a sharp peak in the density of states, and is then unreliable.", "Spin–orbit coupling takes its largest spin moment from 0.30 to 0.18 μB."]}, "run_times": {"relaxation_and_ground_state": ["The learned potential PET-OMat, first guess at the structure, which DFT may not use (12 atoms): 14 s on 4 vCPUs (AMD EPYC).", "r²SCAN+rVV10 single point (12 atoms, 32 k-points, spin-polarised): 51 s on 4 vCPUs (Intel Xeon).", "r²SCAN+rVV10 single point, 30 runs: from 16 s (12 atoms, 140 k-points, light settings) to 82 s (24 atoms, 144 k-points, spin-polarised) on 16 vCPUs (Intel Xeon), summing to 23 min.", "r²SCAN+rVV10 relaxation, 2 runs (12 atoms): 63 s (288 k-points, 6 steps) and 67 s (120 k-points, spin-polarised, 7 steps) on 16 vCPUs (Intel Xeon).", "r²SCAN+rVV10 single point with band energies (12 atoms, 288 k-points, bands at 195 k-points, spin-polarised): 70 s on 16 vCPUs (Intel Xeon).", "r²SCAN+rVV10 single point with density of states (12 atoms, 70 k-points, 560-point k-mesh for the density of states, spin-polarised): 44 s on 16 vCPUs (Intel Xeon).", "r²SCAN+rVV10+SOC single point with density of states (12 atoms, 70 k-points, 560-point k-mesh for the density of states): 2.1 min on 16 vCPUs (Intel Xeon).", "Together these used 7.9 vCPU-hours."]}}